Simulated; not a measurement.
{"formula": "ZnFeSnF6", "space_group": "C2", "property": "lattice thermal conductivity", "of": {"temperature_K": 300}, "method": {"name": "harmonic phonons by finite displacements in r²SCAN+U", "program": "Our DFT code for the forces and phonopy 4.13 for the interpolation, with our own scripts for the force constants and sums", "known_error": "In our tests of r²SCAN, 11 of 136 crystals with a measured structure had an imaginary mode, and in 7 crystals whose lowest mode was at 20i to 73i cm⁻¹, VASP's lay within 9 cm⁻¹ of it."}, "notes": ["Wavevectors q are in the reciprocal axes of the conventional cell.", "The values leave out spin–orbit coupling.", "The remaining notes are on the crystal's structure and ground state.", "In our tests on five chlorides and bromides, the gap in r²SCAN with a U was up to 1.5 eV too narrow. We have tested no fluoride, whose gap may be several eV too narrow.", "r²SCAN+U can choose the wrong magnetic order, or give one to a crystal that really has none."], "caution": "The crystal's structure or ground state is in some doubt; see the notes after the results.", "values": {"conductivity_W_per_m_K": null}, "structure": {"cell": {"a": 5.347, "b": 9.553, "c": 5.071, "beta": 90.33}, "sites": [["Zn", "2a", 0, 0, 0], ["Fe", "2a", 0, 0.6714, 0], ["Sn", "2b", 0, 0.3464, 0.5], ["F", "4c", 0.1396, 0.8428, 0.7823], ["F", "4c", 0.1766, 0.5092, 0.7669], ["F", "4c", 0.1854, 0.1474, 0.7973]], "relaxed_in": "r²SCAN+U (U = 2.5 eV on Fe)", "starting_structure": "a calculated one from the Alexandria database"}, "ground_state": {"method": "r²SCAN+U", "program": "our DFT code", "energy_above_hull_meV_per_atom": 60, "magnetic_order": "ferromagnetic", "kind_of_order_is_decided_in_this_method": false}, "notes_on_the_results": {"notes": ["No conductivity was calculated, since the Boltzmann equation needs every phonon to be real.", "There are imaginary modes at 1 of the 6 wavevectors that were calculated. The lowest calculated mode is 24i cm⁻¹ at q = (1/2, 1/2, 1/2). It has 42% of its kinetic energy on F, 22% on Sn, 20% on Zn and 16% on Fe. F moves furthest. So the crystal would probably distort at 0 K, unless zero-point motion prevents it. Heat can make such a structure stable, which harmonic phonons can't show.", "The remaining notes are on the crystal's structure and ground state.", "The magnetic order is undecided, since the lowest states are too close to rank with confidence.", "The gap depends on the order: in r²SCAN+U and on the same k-points, another state, with opposed spins and no net moment, has a gap that is 0.09 eV wider."]}, "run_times": {"this_property": ["Our DFT code, r²SCAN+U single point, 33 runs (9 atoms, 128 k-points, spin-polarised): 44 to 66 s each on 4 vCPUs (AMD EPYC), summing to 30 min.", "Our DFT code, r²SCAN+U single point, 98 runs (18 atoms, 64 k-points, spin-polarised): 21 to 58 s each on 16 vCPUs, summing to 48 min.", "Our DFT code, PBEsol+U single point, 4 runs (9 atoms, spin-polarised): from 7 s (45 k-points, light settings) to 22 s (72 k-points) on 4 vCPUs (AMD EPYC), summing to 47 s.", "Our DFT code, PBEsol+U search for the lowest filling of the orbitals, 2 runs (9 atoms, 3×3×3 k-mesh, spin-polarised, light settings): 7 to 17 s each on 4 vCPUs (AMD EPYC).", "Our DFT code, PBEsol+U relaxation (9 atoms, 72 k-points, spin-polarised, 8 steps): 32 s on 4 vCPUs (AMD EPYC).", "Our DFT code, PBEsol+U relaxation (9 atoms, 300 k-points, spin-polarised, 2 steps): 16 s on 16 vCPUs (AMD EPYC).", "Our DFT code, PBEsol+U single point with band energies (9 atoms, 300 k-points, bands at 152 k-points, spin-polarised): 17 s on 16 vCPUs (AMD EPYC).", "Our DFT code, PBEsol+U single point with band energies (9 atoms, 300 k-points, bands at 21 k-points, spin-polarised): 29 s on 4 vCPUs (AMD EPYC).", "Our DFT code, PBEsol+U DFPT permittivity and Born charges with their ground state (9 atoms, 120 k-points, spin-polarised): 1.9 min on 16 vCPUs (AMD EPYC).", "phonopy, phonon spectrum and thermal properties from given force constants (9 atoms): 3 s on 4 vCPUs (AMD EPYC).", "phonopy, phonon density of states from given force constants (9 atoms): 2 s on 4 vCPUs (AMD EPYC).", "Together these used 16 vCPU-hours."]}}